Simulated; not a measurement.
{"formula": "KHg2ZnF8", "space_group": "P-1", "property": "band gap", "method": {"name": "HSE06, without phonons or spin–orbit coupling", "program": "dft", "known_error": "In our tests HSE06 and r²SCAN disagreed on which magnets are half-metals, as on Co₂MnSi and Co₂FeSi, and we have no test of one spin's gap against measurement."}, "notes": ["HSE06 exaggerates a metal's splitting of the spins, and can make a half-metal of one that really has no such gap, or no moments.", "The calculation keeps the crystal's symmetry, so it could miss a gap that needs orbitals or charges to order, or atoms to pair.", "The remaining notes are on the crystal's structure and ground state.", "Without a U, r²SCAN can turn an insulating oxide or halide with moments into a metal.", "r²SCAN can give a metal moments that are too large, or that the real one lacks, and can choose the wrong order."], "caution": "The crystal's structure or ground state is in some doubt; see the notes after the results.", "values": {"band_gap_eV": 0.0, "gap_of_one_spin_eV": 4.1, "sizes_of_the_largest_moments_within_atomic_spheres_μB": {"Hg": 0.15, "F": 0.11}}, "structure": {"cell": {"a": 4.842, "b": 5.176, "c": 7.361, "alpha": 85.89, "beta": 89.14, "gamma": 88}, "sites": [["K", "1a", 0, 0, 0], ["Hg", "2i", 0.4784, 0.4866, 0.2613], ["Zn", "1b", 0, 0, 0.5], ["F", "2i", 0.1532, 0.7728, 0.7072], ["F", "2i", 0.1494, 0.7768, 0.314], ["F", "2i", 0.3256, 0.2461, 0.487], ["F", "2i", 0.43, 0.2667, 0.9706]], "relaxed_in": "r²SCAN", "starting_structure": "a calculated one from the Alexandria database"}, "ground_state": {"method": "r²SCAN", "program": "dft", "energy_above_hull_meV_per_atom": 64, "band_gap_eV": 0.0, "band_gap_with_spin_orbit_eV": 0.0, "magnetic_order": "ferromagnetic", "kind_of_order_is_decided_in_this_method": false}, "notes_on_the_results": {"notes": ["It is a half-metal in HSE06: the majority spin has a gap of 4.10 eV, with the Fermi level about 0.7 eV above the gap's lower edge.", "In r²SCAN it is a half-metal too.", "The remaining notes are on the crystal's structure and ground state.", "The magnetic order is undecided, since the lowest states are too close to rank with confidence.", "The ground state's Fermi level lies about 0.4 eV below a gap of about 2.2 eV, with 1 hole between them for every 12 atoms."]}, "run_times": {"this_property": ["HSE06 single point with band energies (12 atoms, 90 k-points, bands at 12 k-points, spin-polarised): 2.0 min on 16 vCPUs (Intel Xeon)."]}}